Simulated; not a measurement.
{"formula": "Ca2MgSnCl8", "space_group": "P2/m", "property": "effective masses", "method": {"name": "r²SCAN+rVV10 without spin–orbit coupling or phonons, as the bare bands' conductivity masses, averaged over each edge's carriers at 300 K", "program": "The DFT code and BoltzTraP2 26.3.1", "known_error": "In our tests against HSE06 with spin–orbit coupling, r²SCAN's mean masses were 8% off for the electrons of 12 semiconductors and 13% off for the holes of nine, which were mostly too light."}, "notes": ["A carrier's mass is the harmonic mean over directions.", "The distance to the next band is the least at one k-point, among the states within 0.1 eV of the edge.", "Spin–orbit coupling on its heavy atoms can change the masses markedly.", "Coordinates of k are in the reciprocal axes of the conventional cell.", "The remaining notes are on the crystal's structure and ground state.", "The gap of a halide in r²SCAN+rVV10 is typically 25 to 35% too narrow, by our tests."], "values": {"electron_mass_mₑ": 1.1, "electron_masses_by_direction_mₑ": {"along b": 0.5, "at 4° from the normal to the ab plane": 1.4, "at 4° from a": 18}, "electron_density_of_states_mass_mₑ": 2.4, "effective_density_of_conduction_states_at_300_K_per_cm3": 9.3e+19, "conduction_bottom_at": "zone-boundary point k = (0.5, 0, 0)", "distance_to_the_next_conduction_band_eV": 0.58, "hole_mass_mₑ": 1.0, "hole_masses_by_direction_mₑ": {"at 6° from [101]": 9.2, "across that direction": 0.72}, "hole_density_of_states_mass_mₑ": 1.6, "effective_density_of_valence_states_at_300_K_per_cm3": 4.9e+19, "valence_top_at": "zone-boundary point k = (0.5, 0.5, 0)", "distance_to_the_next_valence_band_eV": 1.4}, "structure": {"cell": {"a": 6.079, "b": 8.176, "c": 6.373, "beta": 90.18}, "sites": [["Ca", "2i", 0, 0.2397, 0], ["Mg", "1g", 0.5, 0, 0.5], ["Sn", "1h", 0.5, 0.5, 0.5], ["Cl", "2m", 0.2511, 0, 0.824], ["Cl", "2n", 0.2349, 0.5, 0.8565], ["Cl", "4o", 0.2681, 0.223, 0.345]], "relaxed_in": "r²SCAN+rVV10", "starting_structure": "a calculated one from the Alexandria database"}, "ground_state": {"method": "r²SCAN+rVV10", "program": "dft", "energy_above_hull_meV_per_atom": 39, "magnetic_order": "none"}, "run_times": {"this_property": ["r²SCAN+rVV10 single point with band energies, 6 runs (12 atoms, 36 k-points): from 5 s (bands at 53 k-points) to 21 s (bands at 257 k-points) on 16 vCPUs (Intel Xeon), summing to 75 s.", "r²SCAN+rVV10 single point with band energies (12 atoms, 36 k-points, bands at 1 k-point): 11 s on 4 vCPUs (Intel Xeon).", "BoltzTraP2, band interpolation and Boltzmann transport (12 atoms, 2 bands, 751 irreducible k-points): 19 s on 4 vCPUs (Intel Xeon).", "Together these used 22 vCPU-minutes."]}}